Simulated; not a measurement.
{"formula": "Na2Ge3P3", "space_group": "C2/m", "property": "point defect", "of": {"defect": "Se on P's site", "site": ["P", "4i", 0.2522, 0, 0.804]}, "method": {"name": "HSE06 supercell at one k-point, with the atoms held where r²SCAN left them after a search in PBEsol, and corrected for its size", "program": "VASP 6.6.1, with our DFT code for the band gap and the permittivities, our DFT code for the step to the valence-band top, and pydefect 0.10.1 for the correction", "known_error": "Twenty donors' levels were 0.13 eV from measured ones on average, but the eight deeper than 0.1 eV were 0.3 off and the worst 1.2. Any check of this hybrid's levels against measurement, here or in the notes, used r²SCAN's step from the supercell's highest filled level to the valence-band top. None was repeated with the hybrid's own step, which is used here. That step is calculated in our DFT code, and is taken to be the same in VASP."}, "notes": ["Charges from +1 to −1 were calculated, in a supercell of 48 atoms whose images lie 10.3 Å apart. There, at one mean-value k-point, away from Γ, VASP relaxed twelve defect structures with PBEsol, and then, with r²SCAN, the best at each charge that the defect held. A relaxation stops, often at its first step in the second functional, once it is predicted to gain under 4 meV more in the first or 8 meV in the second, and that gain is counted. One that runs out of steps may have up to 50 meV left. The size correction (after Kumagai and Oba) uses a static permittivity of 11.3 to 13.0 by axis. Of three sites it is on the one that is lowest at a charge of +1, by 0.39 and 0.63 eV in PBEsol. Its other charges were started only there, and on another site its levels may differ.", "Only the nearest neighbours are listed, so longer bonds may be left out.", "The remaining notes are on the crystal's structure and ground state.", "The gap in r²SCAN is typically 20 to 30% too narrow, by our tests."], "caution": "Some of these results are doubtful; see the notes after them.", "values": {"host_band_gap_eV": 1.73, "stable_charges": [1, 0], "further_charges_may_be_stable": true, "transition_levels": [{"charges": "+1/0", "above_valence_band_eV": null, "below_conduction_band_eV": null}]}, "structure": {"cell": {"a": 17.614, "b": 3.615, "c": 11.374, "beta": 93.06}, "sites": [["Na", "4i", 0.1531, 0, 0.0345], ["Na", "4i", 0.1674, 0, 0.3608], ["Ge", "4i", 0.01, 0, 0.207], ["Ge", "4i", 0.0433, 0, 0.5885], ["Ge", "4i", 0.3273, 0, 0.2376], ["P", "4i", 0.2522, 0, 0.804], ["P", "4i", 0.373, 0, 0.4373], ["P", "4i", 0.4356, 0, 0.1288]], "relaxed_in": "r²SCAN", "starting_structure": "a calculated one from the Open Quantum Materials Database"}, "ground_state": {"method": "r²SCAN", "program": "our DFT code", "energy_above_hull_meV_per_atom": 0, "magnetic_order": "none"}, "notes_on_the_results": {"notes": ["VASP then ran HSE06 on two of the defect's structures and on the perfect cell, with the atoms held. Those are the states that were stable in r²SCAN or might become so, and the hybrid hasn't tested any other charge. The valence-band top is the perfect cell's highest level, moved by HSE06's own step from its k-point to the true top, and the gap of 1.7 eV is HSE06's by our DFT code. The step from the perfect cell's highest filled level to the valence-band top is 0.50 eV, by two HSE06 runs in our DFT code on r²SCAN's structures: the perfect supercell at its one k-point, and the crystal's own cell on a k-mesh. Having only one k-point shifts that level, usually downwards through the exact exchange, and counting the step from it cancels that error.", "A carrier is widely spread in the hybrid. In so small a cell its exchange with itself and the size correction then make its level too deep, so that isn't settled.", "As the Fermi level rises through the gap, the defect's charge goes from +1 to 0. (+1/0) isn't settled, and came out 1.50 eV above the valence-band top and 0.23 eV below the conduction-band bottom. No negative state was found to be stable in the gap.", "Counting from the valence-band top, the study from r²SCAN's energies, in the same gap, has (+1/0) not settled.", "At a charge of +1, it has 2 Ge at 2.48 Å, where P had 2 Ge at 2.32 Å. At a charge of 0, with one unpaired electron and 37% of the atoms' spin on two Ge, one Se and two P, it has 2 Ge at 2.51 Å and 2 Na at 3.02 Å, where P had 2 Ge at 2.32 Å and 2 Na at 3.01 Å.", "At a charge of 0 a carrier has a wide orbital, which in so small a cell gains up to 0.12 eV too much by exchange with itself, so it may be bound that much less. At a charge of 0 the structure wasn't relaxed in the hybrid, and may spread the electron too far in so polar a crystal, so its level may be deeper.", "At a charge of −1 the extra electrons spread widely from each of the search's usual starting structures that settled in PBEsol, whose conduction band lies too low. So three distorted starting structures were relaxed again at a k-point where that band lies 0.10 eV higher. The lowest structure that kept those electrons localised wasn't the best at that charge back at the usual k-point. A DX centre isn't ruled out."]}, "run_times": {"this_property": ["Our DFT code, r²SCAN single point (16 atoms, 48 k-points): 19 s on 4 vCPUs (Intel Xeon).", "Our DFT code, HSE06 single point with band energies (16 atoms, 60 k-points, bands at 6 k-points): 2.5 min on 32 vCPUs (Intel Xeon).", "Our DFT code, r²SCAN single point with band energies (16 atoms, 60 k-points, bands at 4 k-points): 24 s on 4 vCPUs (Intel Xeon).", "Our DFT code, r²SCAN DFPT Γ-point phonons, permittivity and Born charges with their ground state (16 atoms, 60 k-points, further k-points of its own for the field's response): 80 s on 16 vCPUs (AMD EPYC).", "pydefect, finite-size charge corrections, 16 runs: 2 to 3 s each on 4 vCPUs (AMD EPYC), summing to 33 s.", "Our DFT code, HSE06 single point of the perfect supercell for the step to the valence-band top (48 atoms, 1 k-point): 11 s on 16 vCPUs (Intel Xeon).", "Our DFT code, HSE06 single point with band edges for the step to the valence-band top (16 atoms, 63 k-points): 34 s on 16 vCPUs (Intel Xeon).", "Its runs, timed or not, include those on the perfect crystal, and the semilocal search for the defect's structures."]}}